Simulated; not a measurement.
{"formula": "NaBiCr2O8", "space_group": "I-4m2", "property": "relaxed structure and formation energy", "method": {"name": "r²SCAN", "program": "dft", "known_error": "On oxides and halides in our tests, it missed measured formation enthalpies by 0.07 eV per atom and volumes by 1% on average. Its competing phases and elements may have used any of our builds. Put on one zero, their energies agreed within 0.13 meV per atom in nine of ten, but about one magnetic run in fifty ended in another state."}, "notes": ["A learned potential took the relaxation's first steps, and DFT finished it. No distortion of lower symmetry was looked for, except any that an order of spins or orbitals brings, so the crystal may be unstable against one.", "The values with spin–orbit coupling rest on a further run, with no atom moved. All the others leave it out. In our tests on four compounds of Pb, formation energies lay 0.12 eV per atom below measured enthalpies on average without the coupling, and 0.03 below with it.", "The hull is built from a list of measured and predicted phases of these elements, in the same method. Most of those were relaxed by a learned potential and then loosely by DFT, which in a few left the potential's cell as it was.", "In our tests the cohesive energies of 22 transition metals missed by 0.4 eV per atom on average, and a compound carries its elements' errors in proportion.", "Without spin–orbit coupling, which lowers free atoms of Tl, Pb, Bi and Po, the cohesive energy is too high.", "A label such as Cr1 counts that element's sites, in the structure's order.", "Our list of phases has no other structure of this formula, so none was compared.", "With spin–orbit coupling a gap in r²SCAN is usually too narrow, so it needn't be nearer the real one than the gap without."], "structure": {"cell": {"a": 7.255, "c": 6.282}, "sites": [["Na", "2a", 0, 0, 0], ["Bi", "2c", 0, 0.5, 0.25], ["Cr", "2b", 0, 0, 0.5], ["Cr", "2d", 0, 0.5, 0.75], ["O", "8i", 0.1821, 0, 0.6547], ["O", "8i", 0.3226, 0, 0.0868]], "relaxed_in": "r²SCAN", "before_relaxation": {"source": "a calculated one, made by putting other elements into a structure from the Materials Project or the Crystallography Open Database and relaxing it with the learned potential PET-OMat", "space_group": "I-4m2", "cell": {"a": 7.373, "c": 6.329}, "sites": [["Na", "2a", 0, 0, 0], ["Bi", "2c", 0, 0.5, 0.25], ["Cr", "2b", 0, 0, 0.5], ["Cr", "2d", 0, 0.5, 0.75], ["O", "8i", 0.1816, 0, 0.6553], ["O", "8i", 0.3239, 0, 0.0855]]}}, "values": {"formation_energy_eV_per_atom": -1.816, "energy_above_hull_meV_per_atom": 0, "cohesive_energy_eV_per_atom": 4.57, "band_gap_eV": 2.56, "gap_is_direct": false, "least_direct_gap_eV": 2.67, "density_g_per_cm3": 4.66, "volume_Å3_per_atom": 13.78, "magnetic_order": "none", "formation_energy_with_spin_orbit_eV_per_atom": -1.768, "band_gap_with_spin_orbit_eV": 2.45, "least_direct_gap_with_spin_orbit_eV": 2.57, "dimensions_of_bonding": 3, "is_polar": false, "nearest_neighbours_Å": {"Cr–O": 1.64, "Bi–O": 2.38, "Na–O": 2.4}, "neighbours": {"Na": "8 O (4 at 2.40 and 4 at 2.54 Å) [distorted NaO₈ triangular dodecahedron]", "Bi": "8 O (4 at 2.38 and 4 at 2.48 Å) [distorted BiO₈ triangular dodecahedron]", "Cr1": "4 O at 1.64 Å [CrO₄ tetrahedron]", "Cr2": "4 O at 1.65 Å [CrO₄ tetrahedron, angles 103 to 113°]", "O1": "1 Cr at 1.64 Å, 1 Bi at 2.38 Å and 1 Na at 2.54 Å", "O2": "1 Cr at 1.65 Å, 1 Na at 2.40 Å and 1 Bi at 2.48 Å"}, "shortest_distances_of_other_pairs_Å": {"Na–Cr": 3.14, "Bi–Cr": 3.14, "Na–Bi": 3.95, "Cr–Cr": 3.95}, "lowest_mixture_of_other_formulas": [{"formula": "Na2Cr2O7", "space_group": "P-1", "share_of_atoms": 0.458, "formation_energy_eV_per_atom": -1.956, "structure_is_from": "the Materials Project"}, {"formula": "Bi2Cr4O15", "space_group": "P-1", "share_of_atoms": 0.35, "formation_energy_eV_per_atom": -1.683}, {"formula": "Bi6Cr2O15", "space_group": "Ccc2", "share_of_atoms": 0.192, "formation_energy_eV_per_atom": -1.559, "structure_is_from": "the Materials Project"}], "energy_above_that_mixture_meV_per_atom": -32}, "notes_on_the_results": {"notes": ["Through its 8 O, Na shares edges with 4 Bi and 2 Cr, and corners with 4 Cr. Through its 8 O, Bi shares edges with 4 Na and 2 Cr, and corners with 4 Cr. Through its 4 O, Cr1 shares edges with 2 Na, and corners with 4 Bi. Through its 4 O, Cr2 shares edges with 2 Bi, and corners with 4 Na.", "The formation energy is relative to bcc Na, rhombohedral Bi, antiferromagnetic bcc Cr and O₂ molecules.", "The relaxed crystal is itself among the listed phases, one from Alexandria.", "No moments survive from a start with parallel spins.", "The band gap is indirect, from Γ to a point near k = (0, 0, 0.54). The least direct gap lies at a point near k = (0.02, 0, 0.48). Here k is in the reciprocal axes of the conventional cell.", "Without spin–orbit coupling, a wide gap in r²SCAN of an oxide of Bi is typically within about 10% of the measured edge of absorption."]}, "run_times": {"relaxation_and_ground_state": ["r²SCAN single point, 3 runs (12 atoms): from 9 s (32 k-points) to 19 s (4×4×4 k-mesh, spin-polarised) on 4 vCPUs (Intel Xeon), summing to 44 s.", "r²SCAN relaxation (12 atoms, 4×4×4 k-mesh, 5 steps): 17 s on 4 vCPUs (Intel Xeon).", "r²SCAN single point with band energies, 3 runs (12 atoms, 4×4×4 k-mesh): from 16 s (bands at 36 k-points) to 21 s (bands at 29 k-points) on 4 vCPUs (Intel Xeon), summing to 54 s.", "r²SCAN+SOC single point with band energies (12 atoms, 32 k-points, bands at 11 k-points): 26 s on 4 vCPUs (Intel Xeon).", "r²SCAN+SOC single point with band energies (12 atoms, 32 k-points, with a search for the band edges over many further k-points): 18 s on 16 vCPUs (Intel Xeon).", "Together these used 14 vCPU-minutes."]}}